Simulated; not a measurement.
{"formula": "Na5CaBr7", "space_group": "Cmcm", "property": "relaxed structure and formation energy", "method": {"name": "r²SCAN+rVV10", "program": "dft"}, "notes": ["A learned potential took the relaxation's first steps, and DFT finished it. No distortion of lower symmetry was looked for, except any that an order of spins or orbitals brings, so the crystal may be unstable against one.", "The hull is built from a list of measured and predicted phases of these elements, in the same method. Most of those were relaxed by a learned potential and then loosely by DFT, which in a few left the potential's cell as it was.", "A label such as Na1 counts that element's sites, in the structure's order.", "The formation energy is relative to bcc Na, fcc Ca and solid Br₂.", "Our list of phases has no other structure of this formula, so none was compared.", "The gap of a halide in r²SCAN+rVV10 is typically 25 to 35% too narrow, by our tests."], "values": {"formation_energy_eV_per_atom": -1.899, "energy_above_hull_meV_per_atom": 16, "cohesive_energy_eV_per_atom": 3.3, "band_gap_eV": 4.77, "gap_is_direct": false, "least_direct_gap_eV": 4.79, "density_g_per_cm3": 3.44, "volume_Å3_per_atom": 26.51, "magnetic_order": "none", "dimensions_of_bonding": 3, "is_polar": false, "nearest_neighbours_Å": {"Na–Br": 2.87, "Ca–Br": 2.91}, "neighbours": {"Na1 and Na3": "6 Br at 2.87 to 3.00 Å [NaBr₆ octahedron, angles 85 to 94°]", "Na2": "6 Br at 2.89 to 2.93 Å [NaBr₆ octahedron, angles 87 to 93°]", "Ca": "8 Br (2 at 2.91, 4 at 3.02 and 2 at 3.80 Å)", "Br1": "2 Ca at 2.91 Å and 2 Na at 2.93 Å", "Br2": "5 Na (2 at 2.87, 2 at 2.89 and 1 at 3.00 Å) and 1 Ca at 3.80 Å", "Br3": "3 Na (1 at 2.91 and 2 at 3.00 Å) and 2 Ca at 3.02 Å", "Br4": "6 Na (3 at 2.92, 2 at 2.93 and 1 at 2.95 Å)"}, "lowest_mixture_of_other_formulas": [{"formula": "NaBr", "space_group": "Fm-3m", "share_of_atoms": 0.769, "formation_energy_eV_per_atom": -1.8, "structure_is_from": "the Materials Project"}, {"formula": "CaBr2", "space_group": "R-3m", "share_of_atoms": 0.231, "formation_energy_eV_per_atom": -2.298, "structure_is_from": "Alexandria"}], "energy_above_that_mixture_meV_per_atom": 16}, "structure": {"cell": {"a": 4.071, "b": 13.739, "c": 24.645}, "sites": [["Na", "4a", 0, 0, 0], ["Na", "8f", 0, 0.2776, 0.0709], ["Na", "8f", 0, 0.4573, 0.645], ["Ca", "4c", 0, 0.7917, 0.25], ["Br", "4c", 0, 0.4426, 0.25], ["Br", "8f", 0, 0.0909, 0.6105], ["Br", "8f", 0, 0.1913, 0.1787], ["Br", "8f", 0, 0.3635, 0.5375]], "relaxed_in": "r²SCAN+rVV10", "before_relaxation": {"source": "a calculated one from the Alexandria database", "space_group": "Cmcm", "cell": {"a": 4.148, "b": 14.202, "c": 25.159}, "sites": [["Na", "4a", 0, 0, 0], ["Na", "8f", 0, 0.2773, 0.0708], ["Na", "8f", 0, 0.4605, 0.6447], ["Ca", "4c", 0, 0.787, 0.25], ["Br", "4c", 0, 0.4339, 0.25], ["Br", "8f", 0, 0.09, 0.6086], ["Br", "8f", 0, 0.1913, 0.1791], ["Br", "8f", 0, 0.3633, 0.5379]]}}, "notes_on_the_results": {"notes": ["Through its 6 Br, Na1 shares edges with 12 Na, and corners with 4 Na (Na–Br–Na 178°) and 2 Ca. Through its 6 Br, Na2 shares edges with 10 Na and 2 Ca, and corners with 5 Na (Na–Br–Na 177 to 178°). Through its 6 Br, Na3 shares edges with 7 Na and 3 Ca, and corners with 4 Na (Na–Br–Na 124 to 178°) and 2 Ca. Through its 8 Br, Ca shares faces with 2 Ca, edges with 10 Na, and corners with 6 Na.", "The CaBr₂ in the mixture lies 7 meV per atom below a measured form, which is in space group Pnnm (COD 4031227).", "No moments survive from a start with parallel spins.", "The band gap is indirect, from Γ to the zone-boundary point k = (0, 1, 0). The least direct gap lies at Γ. Here k is in the reciprocal axes of the conventional cell."], "on_the_method": {"known_error": "On compounds with a large volume per atom in our tests, it missed measured formation enthalpies by 0.06 eV per atom and volumes by 1.7% on average. Its competing phases and elements may have used any of our builds. Put on one zero, their energies agreed within 0.13 meV per atom in nine of ten, but about one magnetic run in fifty ended in another state."}}, "run_times": {"relaxation_and_ground_state": ["The learned potential PET-MAD, first guess at the structure, which DFT may not use (26 atoms): 11 s on 4 vCPUs (Intel Xeon).", "r²SCAN+rVV10 single point, 2 runs (26 atoms): 11 s (54 k-points) and 14 s (20 k-points, spin-polarised) on 16 vCPUs (Intel Xeon).", "r²SCAN+rVV10 relaxation (26 atoms, 20 k-points, 5 steps): 8 s on 16 vCPUs (AMD EPYC).", "r²SCAN+rVV10 single point with band energies, 2 runs (26 atoms, 20 k-points): 14 s (bands at 13 k-points) and 27 s (bands at 43 k-points) on 16 vCPUs (Intel Xeon).", "Together these used 20 vCPU-minutes."]}}